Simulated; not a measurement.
{"formula": "Sc4AuZnC2", "space_group": "P-6m2", "property": "relaxed structure and formation energy", "method": {"name": "r²SCAN", "program": "dft", "known_error": "On alloys and other crystals with few anions or none in our tests, it missed measured formation enthalpies by 0.05 eV per atom and volumes by 1.5% on average. Its competing phases and elements may have used any of our builds. Put on one zero, their energies agreed within 0.13 meV per atom in nine of ten, but about one magnetic run in fifty ended in another state."}, "notes": ["A learned potential took the relaxation's first steps, and DFT finished it. No distortion of lower symmetry was looked for, except any that an order of spins or orbitals brings, so the crystal may be unstable against one.", "The values with spin–orbit coupling rest on a further run, with no atom moved and the spins started along c. All the others leave it out.", "The hull is built from a list of measured and predicted phases of these elements, in the same method. Most of those were relaxed by a learned potential and then loosely by DFT, which in a few left the potential's cell as it was.", "In our tests the cohesive energies of 22 transition metals missed by 0.4 eV per atom on average, and a compound carries its elements' errors in proportion.", "The states at the Fermi level are averaged over about 0.1 eV.", "A label such as Sc1 counts that element's sites, in the structure's order.", "Our list of phases has no other structure of this formula, so none was compared.", "r²SCAN can give a metal moments that are too large, or that the real one lacks, and can choose the wrong order."], "structure": {"cell": {"a": 3.358, "c": 13.878}, "sites": [["Sc", "2g", 0, 0, 0.3334], ["Sc", "2h", "1/3", "2/3", 0.1575], ["Au", "1a", 0, 0, 0], ["Zn", "1d", "1/3", "2/3", 0.5], ["C", "2i", "2/3", "1/3", 0.2459]], "relaxed_in": "r²SCAN", "before_relaxation": {"source": "a calculated one from the Open Quantum Materials Database", "space_group": "P-6m2", "cell": {"a": 3.354, "c": 14.04}, "sites": [["Sc", "2g", 0, 0, 0.3334], ["Sc", "2h", "1/3", "2/3", 0.1589], ["Au", "1a", 0, 0, 0], ["Zn", "1d", "1/3", "2/3", 0.5], ["C", "2i", "2/3", "1/3", 0.2427]]}}, "values": {"formation_energy_eV_per_atom": -0.576, "energy_above_hull_meV_per_atom": 92, "cohesive_energy_eV_per_atom": 5.11, "band_gap_eV": 0.0, "states_at_fermi_level_per_eV_per_atom": 0.36, "unenhanced_sommerfeld_coefficient_mJ_per_K2_per_mol_of_atoms": 0.84, "density_g_per_cm3": 5.71, "volume_Å3_per_atom": 16.94, "magnetic_order": "ferromagnetic", "kind_of_order_is_decided_in_this_method": true, "net_moment_μB_per_formula_unit": 0.24, "formation_energy_with_spin_orbit_eV_per_atom": -0.577, "band_gap_with_spin_orbit_eV": 0.0, "states_at_fermi_level_with_spin_orbit_per_eV_per_atom": 0.36, "dimensions_of_bonding": 3, "is_polar": false, "nearest_neighbours_Å": {"Sc–C": 2.29, "Sc–Au": 2.92, "Sc–Zn": 3.02}, "neighbours": {"Sc1": "3 C at 2.29 Å, 3 Zn at 3.02 Å and 9 Sc (3 at 3.12 and 6 at 3.36 Å)", "Sc2": "3 C at 2.29 Å, 3 Au at 2.92 Å and 9 Sc (3 at 3.12 and 6 at 3.36 Å)", "Au": "6 Sc at 2.92 Å and 6 Au at 3.36 Å [distorted anticuboctahedron]", "Zn": "6 Sc at 3.02 Å", "C": "6 Sc at 2.29 Å [CSc₆ octahedron, angles 86 to 94°]"}, "shortest_distances_of_other_pairs_Å": {"Zn–Zn": 3.36}, "lowest_mixture_of_other_formulas": [{"formula": "Sc4C3", "space_group": "I-43d", "share_of_atoms": 0.417, "formation_energy_eV_per_atom": -0.641, "structure_is_from": "the Materials Project"}, {"formula": "Sc3Zn3C", "space_group": "Fd-3m", "share_of_atoms": 0.292, "formation_energy_eV_per_atom": -0.561, "structure_is_from": "Alexandria"}, {"formula": "Sc3AuC", "space_group": "Pnma", "share_of_atoms": 0.149, "formation_energy_eV_per_atom": -0.76, "structure_is_from": "OQMD"}, {"formula": "ScAu2", "space_group": "I4/mmm", "share_of_atoms": 0.143, "formation_energy_eV_per_atom": -0.874, "structure_is_from": "the Materials Project"}], "energy_above_that_mixture_meV_per_atom": 92}, "notes_on_the_results": {"notes": ["Through its 3 C, each Sc shares edges with 3 Sc, and corners with 9 Sc (Sc–C–Sc 94 to 180°). That count leaves out Au and Zn.", "The formation energy is relative to hcp Sc (ferromagnetic in r²SCAN, unlike the real metal; the moments lower that metal by about 40 meV per Sc atom), fcc Au, hcp Zn and graphite."]}, "run_times": {"relaxation_and_ground_state": ["The learned potential PET-MAD, first guess at the structure, which DFT may not use (8 atoms): 10 s on 4 vCPUs (AMD EPYC).", "r²SCAN single point, 6 runs (8 atoms): from 9 s (432 k-points, light settings) to 53 s (900 k-points, spin-polarised) on 4 vCPUs, summing to 2.4 min.", "r²SCAN single point, 5 runs (spin-polarised): from 29 s (16 atoms, 288 k-points, light settings) to 56 s (32 atoms, 108 k-points, light settings) on 16 vCPUs (AMD EPYC), summing to 3.3 min.", "r²SCAN relaxation (8 atoms, 363 k-points, spin-polarised, 5 steps): 15 s on 16 vCPUs (AMD EPYC).", "r²SCAN relaxation (8 atoms, 363 k-points, 7 steps): 19 s on 4 vCPUs (Intel Xeon).", "r²SCAN single point with band energies (8 atoms, 900 k-points, bands at 150 k-points, spin-polarised): 25 s on 16 vCPUs (AMD EPYC).", "r²SCAN single point with density of states (8 atoms, 243 k-points, 1,944-point k-mesh for the density of states, spin-polarised): 9 s on 16 vCPUs (AMD EPYC).", "r²SCAN+SOC single point with density of states (8 atoms, 243 k-points, 1,944-point k-mesh for the density of states): 28 s on 16 vCPUs (AMD EPYC).", "Together these used 85 vCPU-minutes."]}}